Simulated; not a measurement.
{"property": "adsorption energy", "adsorbate": "H2O", "adsorbate_name": "water", "adsorbate_formula": "H2O", "surface": "bare ZrN(100)", "series": ["Adsorption of the hydrides of C, N, O and F on bare ZrN(100), changing the element", "Adsorption of water and the alcohols, ROH, on bare ZrN(100), changing the group R", "Adsorption of OHx on bare ZrN(100), changing the number of H", "Adsorption of oxidants on bare ZrN(100), changing the oxidant", "Adsorption of H2O on the bare (100) faces of cubic nitrides and carbides, changing the compound"], "definition": "The energy of the slab with one adsorbate, less those of the relaxed clean slab and the free adsorbate, so that a negative one means binding. It has no zero-point, thermal or spin–orbit term.", "method": "Plane-wave PAW DFT, with a dipole correction and Gaussian smearing of 0.2 eV, extrapolated to none. r²SCAN+rVV10 relaxed the slabs at a cutoff of 570 eV with a shifted 2×2 mesh, and their energies are single points with a Γ-centred 3×3 mesh. rev-vdW-DF2, vdW-DF2 and RPBE each relaxed the lowest structure and its references again, with no search of its own (so a looser form may be lower in it) and with the slab scaled to its own lattice, at 510 eV (570 for vdW-DF2). The free adsorbate is in a box, at Γ with 0.01 eV of smearing. The DFT code's cutoffs are the middle of a smooth edge, and its single points have its search for lower electronic states. The slab's runs have no spin.", "slab": "The slab was cut from the bulk crystal, with 4 atomic layers. The lowest 2 are held at the bulk's places. Its cell has 52 Zr and 52 N, and one adsorbate on one side, which is 0.73 per nm².", "search": "The learned potential PET-MAD with D3 and another learned potential proposed poses from 208 starts and 24 further moves. DFT took a few steps in 10 trials, and went on to relax 5. The search was for the whole molecule, and didn't look for its reactions, whose products may lie much lower. Starts were put in contact, so a barrier may lie between the gas and a structure here.", "known_errors": "Against 5 measured energies of small molecules on RuO₂, IrO₂ and TiN, r²SCAN+rVV10 failed our check. It missed them by 0.47 eV on average (41% of their mean), mostly binding too strongly. The other methods' errors in the energies were 31% in rev-vdW-DF2, 17% in vdW-DF2 and 36% in RPBE. Against the RPA on its own structures, on Cu, Ru, Mo and TiN, r²SCAN+rVV10 bound molecules more strongly by 0.42 eV on average (44%, in 38 cases), and atoms and radicals by 0.45 eV (12%, in 17). rev-vdW-DF2 did so by 21% and 13%. In 70 random cases, two searches that were at least as thorough as this one differed by over 0.05 eV in five (by up to 1.2 eV, or about 50%), and in a sixth only one of them found a minimum with the molecule whole. So a lower structure is missed in a few per cent or more. In 25 cases, 1.3 to 2 times the area moved the energy by 0.02 eV on average (1%), and 0.19 at most. On ten metallic faces two more held layers moved CO's and O's energies by 0.06 eV on average (2%), and by 0.13 at most.", "doubts": ["Some of these results are doubtful; see the notes after them."], "adsorption_energy_eV": {"r²SCAN+rVV10": -0.81, "rev-vdW-DF2": -0.71, "vdW-DF2": -0.7, "RPBE": -0.33}, "agreement": "The 4 functionals agree on the sign. They span 0.48 eV, or 59% of r²SCAN+rVV10's value.", "log10_of_the_desorption_rate_per_s": {"about": "Only an estimate, which takes the binding energy for the barrier. Its prefactor of 1e15 per second is assumed, and could be off by two or three powers of ten. Each 0.1 eV of error in the energy is about another, and r²SCAN+rVV10 mostly binds too strongly, so the true rate is probably higher, and may lie outside the range. A reaction may come first.", "150 °C": {"r²SCAN+rVV10": 5, "range_over_the_functionals": [5, 11]}, "300 °C": {"r²SCAN+rVV10": 8, "range_over_the_functionals": [8, 12]}}, "in_r²SCAN+rVV10": {"geometry": {"about": "A bond here is a distance within 0.4 Å of the sum of two covalent radii, or 0.3 Å with H.", "binding": "Its O is bonded to 1 Zr of the surface.", "bonds_to_the_surface": {"adsorbate O (which had bonds to 2 H) to surface Zr (which had 5 N among its neighbours)": {"ang": [2.42], "bond_index_ICOBI": [0.24]}}, "height_of_its_lowest_O_over_the_outermost_N_and_Zr_ang": 2.37, "its_most_changed_bonds_free_and_adsorbed_ang": {"O–H": [[0.96, 0.97], [0.96, 0.97]]}, "angles_free_and_adsorbed_deg": {"at its bonded O": [[104.4], [104.4]]}, "largest_move_in_the_slab_but_for_H_ang": {"Zr": 0.05}, "shortest_distance_to_its_periodic_images_ang": 10.43}, "parts_of_the_energy_eV": {"straining_the_slab": 0.03, "straining_the_adsorbate": 0.0, "joining_the_two_in_those_shapes": -0.84}, "rVV10's_term_within_the_whole_eV": -0.13, "bader_charges_e": {"net_on_the_adsorbate's_atoms": -0.05, "at_its_closest_bonds_before_and_after": {"adsorbate O (which had bonds to 2 H)": [-1.14, -1.22], "surface Zr (which had 5 N among its neighbours)": [1.99, 2.08]}}, "dipole_of_the_free_adsorbate_debye": 1.84, "work_function_clean_and_covered_eV": [2.3, 2.33], "d_band_centre_of_the_clean_site_from_the_fermi_level_eV": {"Zr": 1.4}, "vibrations": {"about": "Harmonic and unscaled. The slab is fixed but for atoms bonded to the adsorbate (unless 6.5 or more times as heavy as their partner), so some modes are partly the slab's. The zero-point change is with all of it fixed. The adsorbed list has only modes with over 12% of their kinetic energy on the adsorbate. Modes against the surface are rough, and those under 100 cm⁻¹ aren't listed.", "free_per_cm": [3914, 3808, 1639], "adsorbed_per_cm": [3709, 3627, 1609, 503, 482, 274, 253, 194, 170], "change_of_zero_point_energy_on_adsorption_eV": 0.07}, "other_relaxed_structures": [{"binding": "It is split into OH (bonded to the surface's Zr) and H (bonded to the surface's N). Within the adsorbate 1 O–H bond opened. Within the slab 5 Zr–N bonds opened and 1 Zr–N and 1 N–N bonds formed.", "energy_from_the_same_zero_eV": 2.05}], "structure": {"about": "In Å, from the slab's nearest atom, with z along the outward normal.", "cell_ang": [[11.67, 0.0, 0.0], [0.0, 11.67, 0.0], [0.0, 0.0, 24.0]], "adsorbate": ["O -0.31 0.21 2.39", "H -0.38 1.18 2.43", "H -1.23 -0.10 2.44"], "nearest_atoms_of_the_slab": ["Zr 0.00 0.00 0.00", "N -0.46 2.26 0.10", "N -2.26 -0.44 0.10", "N 2.24 0.46 0.08", "N 0.44 -2.24 0.08", "Zr -2.71 1.81 -0.05", "Zr 1.79 2.71 -0.05", "Zr -1.81 -2.69 -0.05", "Zr -0.91 4.50 -0.04", "Zr -4.50 -0.89 -0.04"]}}, "as_the_other_functionals_relaxed_it": {"rev-vdW-DF2": {"lattice_longer_by_percent": 0.0, "bond_from_its_O_to_Zr_ang": 2.43}, "vdW-DF2": {"lattice_longer_by_percent": 2.4, "bond_from_its_O_to_Zr_ang": 2.46}, "RPBE": {"lattice_longer_by_percent": 0.9, "bond_from_its_O_to_Zr_ang": 2.55}}, "orbital_levels_from_the_vacuum_eV": {"about": "An empty level within 1.2 eV of the vacuum is left out.", "r²SCAN+rVV10": {"free_adsorbate": {"highest_filled": -7.59}}}, "notes_on_the_results": {"doubts": ["In r²SCAN+rVV10, the DFT code gave the warning density_in_vacuum for the slab with the adsorbate.", "In rev-vdW-DF2, the DFT code gave the warning density_in_vacuum for the slab with the adsorbate.", "In RPBE, the DFT code gave the warning density_in_vacuum for the slab with the adsorbate."]}, "runs_below": "They are those on the slab with its adsorbate, and any that ran out of memory. The references' had like inputs, and are left out with their warnings. The first steps were stopped after six on purpose, which the DFT code can call a failure.", "run_times": ["relaxations with a learned potential, and not DFT (107 atoms): 17 s on one shared H100.", "search for poses with the learned potential PET-MAD-S 1.6.0 and D3 (107 atoms): 962 s on 16 vCPUs (AMD EPYC).", "r²SCAN+rVV10 first steps from several poses in the DFT code, 3 runs (107 atoms): 433 to 1,123 s each on 8 vCPUs (AMD EPYC).", "r²SCAN+rVV10 relaxation, 4 runs (107 atoms): 191 to 449 s each on 8 vCPUs (AMD EPYC, Intel Xeon).", "r²SCAN+rVV10 forces at displaced structures, for vibrations, in the DFT code (107 atoms): 1,437 s on 8 vCPUs (AMD EPYC).", "r²SCAN+rVV10 single point, 2 runs (107 atoms): 378 to 528 s each on 16 vCPUs (AMD EPYC, Intel Xeon).", "rev-vdW-DF2 relaxation (107 atoms): 217 s on 8 vCPUs (AMD EPYC).", "rev-vdW-DF2 single point (107 atoms): 134 s on 16 vCPUs (Intel Xeon).", "vdW-DF2 relaxation (107 atoms): 346 s on 8 vCPUs (AMD EPYC).", "vdW-DF2 single point (107 atoms): 183 s on 16 vCPUs (Intel Xeon).", "RPBE relaxation (107 atoms): 192 s on 8 vCPUs (AMD EPYC).", "RPBE single point (107 atoms): 170 s on 16 vCPUs (AMD EPYC)."]}